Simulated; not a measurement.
{"formula": "NaPdIO6", "space_group": "P312", "property": "electric field gradients and quadrupole couplings", "method": {"name": "r²SCAN", "program": "dft", "known_error": "In our tests on 74 crystals, 83 quadrupole couplings of various elements lay typically 10% from the measured ones, and within 25% four times in five, though small ones can be far off."}, "notes": ["The gradients are for atoms at rest. Vzz is the tensor's principal value of largest size. A coupling is the size of eQVzz/h, for the isotope's tabulated quadrupole moment Q (Stone, IAEA, INDC(NDS)-0833, 2021).", "Spin–orbit coupling is left out, which can move the gradients at and beside I. In our tests it moved some heavy elements' by next to nothing, and Bi's in Bi₂Se₃ by over half.", "The remaining notes are on the crystal's structure and ground state.", "In our tests on compounds of Rh, Ir, Pd, Pt or Au with oxygen or a halogen, the gap in r²SCAN was typically 30 to 50% narrower than HSE06's, which may itself be too wide."], "structure": {"cell": {"a": 5.129, "c": 5.129}, "sites": [["Na", "1a", 0, 0, 0], ["Pd", "1d", "1/3", "2/3", 0.5], ["I", "1f", "2/3", "1/3", 0.5], ["O", "6l", 0.3742, 0.0149, 0.7077]], "relaxed_in": "r²SCAN", "starting_structure": "a calculated one from the Open Quantum Materials Database"}, "values": {"sites": {"Na": {"Vzz_1e21_V_per_m2": -0.53, "asymmetry": 0.0, "isotope": "23Na", "quadrupole_coupling_size_MHz": 1.34, "highest_NQR_line_MHz": 0.668}, "Pd": {"Vzz_1e21_V_per_m2": null}, "I": {"Vzz_1e21_V_per_m2": 6.12, "asymmetry": 0.0, "Vzz_axis": "along c", "isotope": "127I", "quadrupole_coupling_size_MHz": 102, "highest_NQR_line_MHz": 30.5}, "O": {"Vzz_1e21_V_per_m2": -15.0, "asymmetry": 0.66, "isotope": "17O", "quadrupole_coupling_size_MHz": 9.26, "highest_NQR_line_MHz": 2.59}}}, "ground_state": {"method": "r²SCAN", "program": "dft", "energy_above_hull_meV_per_atom": 0, "magnetic_order": "none"}, "notes_on_the_results": {"notes": ["In 10²¹ V/m², Vzz comes out as +0.29 (asymmetry 0.00) at Pd. That isn't given as a value, since it's what is left of large parts that cancel, on which our codes have disagreed.", "By Löwdin's projections, I's p orbital along the axis of Vzz holds 0.81 electrons, and the two across it 0.84 each on average. These counts move charge from anions to cations, so they compare only between sites with like neighbours, and to about 0.03 electron. In our tests an imbalance of under 0.2 electron followed the gradient poorly."]}, "run_times": {"this_property": ["r²SCAN single point with electric field gradients (9 atoms, 375 k-points): 13 s on 4 vCPUs (Intel Xeon).", "r²SCAN single point (9 atoms, 375 k-points): 22 s on 4 vCPUs (Intel Xeon).", "Together these used 2.3 vCPU-minutes."]}}